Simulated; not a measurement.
{"formula": "ZnMoTeO6", "space_group": "P2_12_12", "property": "point defect", "of": {"defect": "Mo on Te's site"}, "method": {"name": "DD-RSH-CAM supercell at one k-point, with the atoms held where r²SCAN+rVV10 left them after a search in PBEsol, and corrected for its size", "program": "VASP 6.6.1, with our DFT code for the band gap and the permittivities, and pydefect 0.10.1 for the correction", "known_error": "This sort of defect wasn't checked systematically, but donors' levels deeper than 0.1 eV were 0.4 eV from measured ones on average, and anion vacancies' 0.2 eV."}, "notes": ["Charges from +2 to −4 were calculated, in a supercell of 72 atoms whose images lie 10.3 Å apart. There, at one mean-value k-point, away from Γ, VASP relaxed 26 defect structures with PBEsol, and then, with r²SCAN+rVV10, the best at each charge that the defect held. A relaxation stops, often at its first step in the second functional, once it is predicted to gain under 4 meV more in the first or 8 meV in the second, and that gain is counted. One that runs out of steps may have up to 50 meV left. The size correction (after Kumagai and Oba) uses a static permittivity of 7 to 23 by axis.", "VASP then ran DD-RSH-CAM on six of the defect's structures and on the perfect cell, with the atoms held. Those are the states that were stable in r²SCAN or might become so, with any other spin that lay lowest in PBEsol but that neither of the two could hold, and the hybrid hasn't tested any other charge. The valence-band top is the perfect cell's highest level, moved by r²SCAN's step from its k-point to the true top, and the gap of 5.0 eV is DD-RSH-CAM's by our DFT code. These values leave out spin–orbit coupling, which narrows the ground state's gap by 0.03 eV. DD-RSH-CAM's share of exact exchange falls from 100% at short range to 22% at long range, which is the inverse of the crystal's electronic permittivity, and is half way between at 0.3 Å. Where a band edge is made of d levels whose shell isn't full, DD-RSH-CAM's gap can be far too wide: by 1 to 3 eV in the monoxides from MnO to NiO (Liu et al., 2020, J. Phys.: Condens. Matter 32, 015502). In our tests it is 0.7 eV too wide in TiO₂, whose shell is empty, and in LiCoO₂, whose cobalt has no moment, it is 6.5 eV where HSE06 gives 4.2.", "Each charge's spin was chosen at a k-point that splits degenerate levels, and in PBEsol unless another came close there, so a higher one may be the true one. Only the nearest neighbours are listed, so longer bonds may be left out.", "The remaining notes are on the crystal's structure and ground state.", "In a wide-gap oxide of Ti, V, Nb, Ta, Mo or W, the gap in r²SCAN+rVV10 is typically 0 to 15% below the measured edge of absorption, by our tests."], "caution": "Some of these results are doubtful; see the notes after them.", "structure": {"cell": {"a": 5.019, "b": 5.241, "c": 8.812}, "sites": [["Zn", "2a", 0, 0, 0.0237], ["Mo", "2b", 0, 0.5, 0.6892], ["Te", "2b", 0, 0.5, 0.2478], ["O", "4c", 0.1523, 0.2845, 0.5721], ["O", "4c", 0.2238, 0.6745, 0.1072], ["O", "4c", 0.2367, 0.1772, 0.2068]], "relaxed_in": "r²SCAN+rVV10", "starting_structure": "a measured one from the Crystallography Open Database"}, "values": {"host_band_gap_eV": 5.02, "stable_charges": [2, 1, 0, -1], "further_charges_may_be_stable": true, "transition_levels": [{"charges": "+2/+1", "above_valence_band_eV": 2.11, "below_conduction_band_eV": 2.91}, {"charges": "+1/0", "above_valence_band_eV": 2.77, "below_conduction_band_eV": 2.25}, {"charges": "0/-1", "above_valence_band_eV": 3.53, "below_conduction_band_eV": 1.49}]}, "ground_state": {"method": "r²SCAN+rVV10", "program": "our DFT code", "energy_above_hull_meV_per_atom": 13, "magnetic_order": "none"}, "notes_on_the_results": {"notes": ["As the Fermi level rises through the gap, the defect's charge goes from +2 to +1, then 0, then −1. (+2/+1) lies 2.11 eV above the valence-band top and 2.91 eV below the conduction-band bottom. (+1/0) lies 2.77 eV above the valence-band top and 2.25 eV below the conduction-band bottom. (0/−1) lies 3.53 eV above the valence-band top and 1.49 eV below the conduction-band bottom.", "Counting from the valence-band top, the study from r²SCAN+rVV10's energies, in HSE06's gap of 4.1 eV, has (+2/+1) at 2.10 eV; (+1/0) at 2.60 eV; (0/−1) at 3.17 eV. That puts (+2/+1) 2.03 eV, (+1/0) 1.53 eV and (0/−1) 0.96 eV below HSE06's conduction-band bottom.", "At a charge of +2, it has 4 O at 1.76 to 1.88 Å, where Te had 4 O at 1.91 to 2.10 Å, and lies 0.3 Å off the site. At a charge of +1, with one unpaired electron and 87% of the atoms' spin on one Mo, it has 4 O at 1.79 to 1.99 Å, where Te had 4 O at 1.91 to 2.10 Å. At a charge of 0, with two unpaired electrons and 90% of the atoms' spin on one Mo, it has 6 O at 1.90 to 2.23 Å, where Te had 4 O at 1.91 to 2.10 Å. At a charge of −1, with three unpaired electrons and 89% of the atoms' spin on one Mo, it has 6 O at 2.04 to 2.27 Å, where Te had 4 O at 1.91 to 2.10 Å.", "At a charge of +2, DD-RSH-CAM leaves a force of 1.9 eV/Å, net of any in the perfect cell, on an atom, so that state might gain up to some tenths of an eV by relaxing.", "Where Mo has a partly filled d or f shell, its levels are less sure, since its structures and spins come from semilocal functionals, and a hybrid too can misplace such a shell. At a charge of −2 a state with four unpaired electrons lay lowest in PBEsol, but had some of its charge in a band. So the one that was kept, with no unpaired electrons, may be an excited state, and that charge more stable than it seems.", "These further numbers aren't settled. Another state at a charge of −2 isn't counted, since a carrier is held only weakly or loosely, and a distortion that wasn't calculated might trap it. If it is counted, then by DD-RSH-CAM's own states, at +2, +1, 0, −1 and −2, the uncounted state at a charge of −2 misses being stable by 0.22 eV. The energy of so spread an electron depends on the cell. At its one k-point, the perfect crystal's lowest empty level lies 0.14 eV above the conduction-band bottom, and the electron gains up to 0.40 eV by exchange with itself."]}, "run_times": {"this_property": ["Our DFT code, r²SCAN DFPT permittivity and Born charges with their ground state (18 atoms, 48 k-points, further k-points of its own for the field's response): 14 s on 16 vCPUs (AMD EPYC).", "Our DFT code, RPA@r²SCAN dielectric matrix at one q-point with its ground state (18 atoms, 4 k-points, 967 empty bands, 150 eV screening cutoff): 39 s on 16 vCPUs (AMD EPYC).", "Our DFT code, DD-RSH-CAM single point (18 atoms, 24 k-points): 46 s on 16 vCPUs (AMD EPYC).", "Our DFT code, DD-RSH-CAM's screened stand-in single point with band energies (18 atoms, 24 k-points, bands at 7 k-points): 95 s on 16 vCPUs (AMD EPYC).", "Our DFT code, r²SCAN single point, 2 runs (18 atoms): 11 s (48 k-points) and 30 s (150 k-points) on 4 vCPUs (Intel Xeon 6975P-C).", "Our DFT code, r²SCAN single point with band energies (18 atoms, 48 k-points, bands at 71 k-points): 10 s on 16 vCPUs (AMD EPYC).", "Our DFT code, r²SCAN single point with band energies, 3 runs (18 atoms): from 12 s (48 k-points, bands at 17 k-points) to 40 s (48 k-points, bands at 46 k-points) on 4 vCPUs (Intel Xeon), summing to 71 s.", "Our DFT code, HSE06 single point with band energies (18 atoms, 24 k-points, bands at 7 k-points): 1.7 min on 16 vCPUs (AMD EPYC).", "Our DFT code, r²SCAN DFPT Γ-point phonons, permittivity and Born charges with their ground state (18 atoms, 48 k-points, further k-points of its own for the field's response): 4.5 min on 4 vCPUs (Intel Xeon Platinum 8488C).", "pydefect, finite-size charge corrections, 32 runs: 2 to 3 s each on 4 vCPUs, summing to 70 s.", "Its runs, timed or not, include those on the perfect crystal, and the semilocal search for the defect's structures."]}}